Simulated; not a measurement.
{"formula": "C10H6ClNO", "space_group": "P2_1/c", "property": "Bader charges", "method": {"name": "r²SCAN+rVV10, with Bader's analysis of the density", "program": "our DFT code", "known_error": "In our tests on over 100 crystals, our DFT code's and VASP's mean charges of an element differed by 0.01 e in the median, and by about 0.3 e at most, in perchlorates, where our DFT code's match a calculation with all the electrons."}, "notes": ["Sites are numbered by element in the order of the structure's list, and are given only where an element's atoms differ by 0.05 e or more.", "A Bader charge is not an oxidation state: in a salt it's usually smaller, and in an alloy it also counts how the atoms share the space.", "Our own script averages the atoms' charges, and gives any maximum of the density on a bond between two like atoms of a non-metal or metalloid to those atoms.", "The remaining notes are on the crystal's structure and ground state.", "In a crystal of molecules, the gap in r²SCAN+rVV10 was typically 35 to 45% narrower than by G₀W₀ in our tests."], "values": {"mean_charges_e": {"C": 0.22, "H": 0.09, "O": -1.18, "N": -1.29, "Cl": -0.25}, "charges_of_unlike_sites_e": {"C1": -0.02, "C2": -0.03, "C3": -0.03, "C4": 1.02, "C5": 0.01, "C6": 0.0, "C7": -0.04, "C8": 0.5, "C9": 0.8, "C10": 0.0, "H1": 0.09, "H2": 0.13, "H3": 0.08, "H4": 0.06, "H5": 0.05, "H6": 0.12}, "mean_basin_volumes_Å3": {"C": 9.6, "H": 6.1, "O": 17.1, "N": 15.1, "Cl": 27.4}}, "structure": {"cell": {"a": 11.698, "b": 3.741, "c": 19.369, "beta": 115.18}, "sites": [["C", "4e", 0.1168, 0.1441, 0.3549], ["C", "4e", 0.1475, 0.1251, 0.4893], ["C", "4e", 0.1646, 0.0776, 0.3026], ["C", "4e", 0.184, 0.1356, 0.6245], ["C", "4e", 0.1869, 0.0454, 0.432], ["C", "4e", 0.2206, 0.4743, 0.064], ["C", "4e", 0.2828, 0.5916, 0.8254], ["C", "4e", 0.3055, 0.632, 0.9542], ["C", "4e", 0.3331, 0.6662, 0.0778], ["C", "4e", 0.3523, 0.6983, 0.8996], ["H", "4e", 0.0272, 0.2792, 0.3391], ["H", "4e", 0.0607, 0.2267, 0.9755], ["H", "4e", 0.1123, 0.1585, 0.2436], ["H", "4e", 0.2405, 0.0252, 0.6819], ["H", "4e", 0.3198, 0.6393, 0.7835], ["H", "4e", 0.4419, 0.6637, 0.4176], ["O", "4e", 0.0976, 0.1572, 0.1138], ["N", "4e", 0.3749, 0.7405, 0.0276], ["Cl", "4e", 0.4265, 0.8216, 0.1705]], "relaxed_in": "r²SCAN+rVV10", "starting_structure": "a measured one from the Crystallography Open Database"}, "ground_state": {"method": "r²SCAN+rVV10", "program": "our DFT code", "energy_above_hull_meV_per_atom": 314, "magnetic_order": "none"}, "notes_on_the_results": {"notes": ["The remaining notes are on the crystal's structure and ground state.", "Its volume ends 7% smaller than in the measured structure from which it began. The calculation leaves out thermal and zero-point expansion."]}, "run_times": {"this_property": ["Our DFT code, r²SCAN+rVV10 single point with Bader charges (76 atoms, 60 k-points): 2.1 min on 16 vCPUs (Intel Xeon)."]}}